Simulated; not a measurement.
{"formula": "YbFeGe", "space_group": "C2/m", "property": "band gap", "method": {"name": "HSE06, without phonons or spin–orbit coupling", "program": "dft", "known_error": "In our tests HSE06 closed several narrow gaps, of up to 0.3 eV, and an optical one of 0.75 eV. A zero can also be false where the real crystal has a lower symmetry."}, "notes": ["The remaining notes are on the crystal's structure and ground state.", "A real form can lie above another if it is made at high pressure or temperature. DFT can also misrank two forms, as r²SCAN puts rutile above anatase, and hcp Co above bcc.", "r²SCAN binds trivalent Yb too weakly, by about 0.6 eV for each Yb atom beyond its usual error, and divalent YbCl₂ by 0.4, in our tests against measurement. It also puts Yb's filled 4f levels too high, which narrows the gap of a compound of divalent Yb or closes it. r²SCAN puts the magnetic metals Cr, Fe and Co too low in energy beside many of their compounds, so one that has been made can seem unstable, most of all where that element is among its competing phases.", "r²SCAN can give a metal moments that are too large, or that the real one lacks, and can choose the wrong order."], "caution": "The crystal's structure or ground state is in some doubt; see the notes after the results.", "structure": {"cell": {"a": 10.568, "b": 3.874, "c": 6.975, "beta": 125.05}, "sites": [["Yb", "4i", 0.0631, 0, 0.2921], ["Fe", "4i", 0.2852, 0, 0.9237], ["Ge", "4i", 0.351, 0, 0.3261]], "relaxed_in": "r²SCAN", "starting_structure": "a calculated one from the Materials Project"}, "values": {"band_gap_eV": 0.0}, "ground_state": {"method": "r²SCAN", "program": "dft", "energy_above_hull_meV_per_atom": 233, "band_gap_eV": 0.0, "band_gap_with_spin_orbit_eV": 0.0, "magnetic_order": "antiferromagnetic"}, "notes_on_the_results": {"notes": ["The remaining notes are on the crystal's structure and ground state.", "Started from a learned potential's guess instead, DFT relaxes the crystal into another form, with space group C2/m and 18.79 Å³ per atom, which is 15 meV per atom lower.", "Another structure of this formula, one built by analogy in space group P4/nmm, lies 149 meV per atom below the crystal.", "Spin–orbit coupling takes the ground state's density of states at the Fermi level from 1.09 to 2.08 per eV per atom. So large a change may come from a sharp peak, and is then unreliable."]}, "run_times": {"this_property": ["HSE06 single point with band energies (12 atoms, 80 k-points, bands at 11 k-points, spin-polarised): 22 min on 16 vCPUs (AMD EPYC).", "HSE06 single point (12 atoms, 80 k-points, spin-polarised): 26 min on 16 vCPUs (AMD EPYC).", "Together these used 13 vCPU-hours."]}}